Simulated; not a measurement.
{"material": "amorphous Ti₅₈Nb₄₂ oxide", "family": "optical oxide films and glasses", "design": {"base": "Ti", "second": "Nb", "second_percent": 42, "third": null, "third_percent": 0, "fourth": null, "fourth_percent": 0}, "nominal_atomic_percent": {"Nb": 13.08, "O": 68.85, "Ti": 18.07}, "method": "The learned potential PET-MAD-S 1.6 cooled 6 melts of about 100 atoms (starting temperature 3200 to 3800 K) at 71 to 83 K/ps, with its pressure corrected to DFT's, to 45% of their starting temperature, and then to 300 K in a few ps. r²SCAN+rVV10 then relaxed each glass's atoms and volume at 0 K. Springs kept the hot anions from pairing. So fast a quench leaves more disorder than a real glass has, and the composition may really crystallise or unmix. VASP then calculated the cells in r²SCAN+rVV10 at one k-point, without spin. A cell counts as relaxed if no force is over 0.15 eV/Å. A learned potential proposes how the ions follow a strain or a field, and directions in which it slides are pinned. That can leave one cell's modulus a fifth too high. The moduli are Voigt's averages, an upper bound. Neighbours are counted within 1.32 times the cation's usual distance to its three nearest anions, and their means are over the cations. The mean bond length averages each kind of bond's median. The formation energy is from the elements' crystals and molecules, whose runs had their own cutoff and k-meshes, with no correction. The electrons' responses are plain r²SCAN's. The spectrum is of independent electrons on a finer mesh, with the empty bands raised by HSE06's shift. Tauc's line is fitted where α is 30,000 to 200,000 per cm, and no gap is given where it ends well below the cells' lowest transitions. The index is at 633 nm, from ε∞ in a finite field, with that spectrum's dispersion.", "check_against_measurements": {"summary": "Against measurements on dense films and bulk glasses of oxides and oxynitrides, this method's mean error, and its root-mean-square error in a change, were: density 1% low and 5% (45 cases); Young's modulus 18% low and 21% (29 cases); index 1% high and 3% (34 cases); dielectric constant κ 3% low and 37% (76 cases); Tauc gap 13% low and 23% (31 cases, and 1 with no value). Over amorphous materials of all sorts, they were 1% high and 2% for 50 bond lengths, and 1% high and 13% for 53 coordination numbers. No formation energy or thermal conductivity was compared.", "properties": {"density": {"bar": "met", "least_change_taken_as_resolved": "12%"}, "Young's modulus": {"bar": "missed, with an error in a change of 21% (23% among films), against a bar of 11% and 64% for predicting no change", "least_change_taken_as_resolved": "26%"}, "refractive index": {"bar": "missed, with an error in a change of 4.1% among films, against a bar of 3.5% and 19% for predicting no change", "least_change_taken_as_resolved": "7%"}, "dielectric constant κ": {"bar": "missed, with an error in a change of 37% (45% among films), against a bar of 15% and 90% for predicting no change", "least_change_taken_as_resolved": "57%"}, "Tauc gap": {"bar": "missed, with an error in a change of 23%, against a bar of 9% and 39% for predicting no change", "least_change_taken_as_resolved": "26%"}, "mean bond length": {"bar": "missed, with an error in a change of 2.7% among films, against a bar of 2% and 22% for predicting no change", "least_change_taken_as_resolved": "4%"}, "mean coordination number": {"bar": "missed, with an error in a change of 13% (15% among films), against a bar of 10% and 69% for predicting no change", "least_change_taken_as_resolved": "17%"}}}, "density_g_per_cm3": {"mean": 4.119, "standard_error": 0.063, "cells": 6}, "youngs_modulus_gpa": {"mean": 94.417, "standard_error": 9.956, "cells": 5}, "refractive_index": {"mean": 2.313, "standard_error": 0.031, "cells": 4}, "static_dielectric_constant": {"mean": 26.207, "standard_error": 0.533, "cells": 4}, "tauc_gap_ev": {"mean": 4.093, "standard_error": 0.056, "cells": 4}, "mean_coordination": {"mean": 5.581, "standard_error": 0.072, "cells": 6}, "mean_bond_length_angstrom": {"mean": 1.945, "standard_error": 0.008, "cells": 6}, "formation_energy_ev_per_atom": {"mean": -3.079, "standard_error": 0.007, "cells": 6}, "reuss_lower_bound_on_youngs_modulus_gpa": 87.586, "neighbours": {"Nb": {"O": {"number": 5.731, "median_distance_angstrom": 1.971}}, "O": {"Nb": {"number": 1.088, "median_distance_angstrom": 1.971}, "Ti": {"number": 1.438, "median_distance_angstrom": 1.925}}, "Ti": {"O": {"number": 5.472, "median_distance_angstrom": 1.925}}}, "spectrum": {"note": "Near and below the gap it includes the defect states that so fast a quench leaves.", "photon_energy_ev": [3.1, 3.6, 4.1, 4.6, 5.1, 5.6, 6.1, 6.6, 7.1], "epsilon_2": [0.0, 0.0, 0.065, 1.39, 4.68, 6.657, 6.885, 6.396, 5.858]}, "notes_on_the_results": {"remarks": ["Cell 4 gave no elastic constants. They came out unstable, which this method's noise can cause.", "HSE06's highest filled and lowest empty levels at Γ, which may be a defect's, lie 4.09, 4.08, 4.26, 4.01 eV apart in the cells. It puts the six levels on each side of the gap 1.12 eV further apart, on average, than r²SCAN does.", "Tauc's line is fitted to the cells' mean r²SCAN spectrum of independent electrons, raised by that much, where α is 30,000 to 200,000 cm⁻¹. α first reaches 10,000 cm⁻¹ at 4.20 eV and 100,000 cm⁻¹ at 4.60 eV.", "The cells' own indices are 2.284, 2.391, 2.249, 2.328, and those cells' mean density is 4.172 g/cm³."]}, "run_times": ["melt and quench on the learned potential PET-MAD-S 1.6 (with VASP's single points, to correct its pressure), 6 runs (96 to 103 atoms): 5,205 to 8,844 s each on 4 vCPUs (AMD EPYC).", "r²SCAN+rVV10 relaxation in VASP, 6 runs (96 to 103 atoms): 437 to 2,668 s each on 16 vCPUs (AMD EPYC).", "r²SCAN response to a field in VASP, 4 runs (96 to 103 atoms): 1,576 to 2,802 s each on 16 vCPUs (AMD EPYC, Intel Xeon).", "r²SCAN+rVV10 force constants in VASP, 4 runs (96 to 103 atoms): 619 to 1,381 s each on 16 vCPUs (AMD EPYC, Intel Xeon).", "r²SCAN+rVV10 elastic constants in VASP, 5 runs (96 to 103 atoms): 1,448 to 2,903 s each on 16 vCPUs (AMD EPYC).", "HSE06 levels in VASP, 4 runs (96 to 103 atoms): 172 to 397 s each on 16 vCPUs (AMD EPYC, Intel Xeon).", "r²SCAN optical spectrum in VASP, 4 runs (96 to 103 atoms): 632 to 1,243 s each on 16 vCPUs (AMD EPYC, Intel Xeon).", "r²SCAN+rVV10 elastic constants in VASP, with no result: 960 s on 16 vCPUs (AMD EPYC)."]}